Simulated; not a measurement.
{"formula": "AgBiZrS4", "space_group": "Imma", "property": "phonon spectrum", "method": {"name": "harmonic phonons by finite displacements in r²SCAN", "program": "The DFT code for the forces and phonopy 4.13 for the interpolation, with our own scripts for the force constants and sums", "known_error": "In our tests of r²SCAN on insulators without moments, the highest optical frequency at Γ, without any longitudinal shift, was typically 1.3% from the measured one (91 crystals) and the entropy at 298 K 1.2% (62), with nine in ten within about 6 and 4%, but one soft polar mode was 30% too low."}, "notes": ["The force constants are from frozen waves at 5 distinct wavevectors, on a superlattice that is at least 15 Å across.", "The LO–TO splitting is from Born charges and ε∞ found by perturbation theory with r²SCAN.", "The optical frequencies at Γ are without the shift of the longitudinal modes.", "The sums over the modes are given whether or not the crystal survives to each temperature, and leave out anharmonicity and thermal expansion.", "An instability between the calculated wavevectors could be missed, as could a weak one to a uniform strain.", "The Debye temperature is that of a Debye spectrum with the same mean frequency, and can lie far from the usual one, which rests on the sound waves.", "The dispersion's lines are in the reciprocal axes of the conventional cell, and run from Γ up to the wave that doubles the primitive cell. A point with * is interpolated, which is least sure for the lowest branches, and can make a real mode imaginary. At ζ = 0 the longitudinal modes have their shift for that direction.", "Wavevectors q are in the reciprocal axes of the conventional cell.", "The vibrations are calculated without spin–orbit coupling, which can shift them with such heavy atoms.", "The remaining notes are on the crystal's structure and ground state.", "r²SCAN puts Cu's and Ag's filled d levels too high, so such a compound's gap is typically 0.6 to 1.1 eV too narrow, and can close."], "structure": {"cell": {"a": 7.638, "b": 7.91, "c": 11.264}, "sites": [["Ag", "4e", 0, 0.25, 0.6313], ["Bi", "4a", 0, 0, 0], ["Zr", "4c", 0.25, 0.25, 0.25], ["S", "8h", 0, 0.0256, 0.2476], ["S", "8i", 0.2458, 0.25, 0.477]], "relaxed_in": "r²SCAN", "starting_structure": "a calculated one from the Alexandria database"}, "values": {"has_imaginary_modes": false, "highest_frequency_cm-1": 335, "optical_frequencies_at_gamma_cm-1": [41, 42, 50, 54, 63, 64, 67, 68, 73, 73, 75, 107, 125, 128, 134, 162, 162, 168, 169, 171, 200, 207, 214, 216, 222, 225, 227, 229, 242, 254, 267, 272, 285, 287, 287, 289, 313, 317, 334], "highest_longitudinal_frequency_at_gamma_cm-1": 335, "frequencies_at_zone_boundary_cm-1": {"q = (1/2, 0, 1/2)": [27, 34, 39, 51, 54, 55, 55, 58, 65, 67, 70, 103, 108, 109, 114, 123, 126, 146, 151, 153, 162, 178, 184, 207, 213, 219, 220, 225, 231, 242, 245, 262, 263, 268, 270, 275, 277, 291, 317, 317, 319, 321], "q = (0, 1/2, 1/2)": [29, 32, 46, 47, 52, 59, 63, 64, 65, 66, 77, 82, 85, 101, 113, 126, 127, 148, 148, 161, 162, 162, 183, 193, 214, 221, 224, 225, 232, 242, 242, 249, 264, 265, 278, 282, 282, 290, 294, 313, 326, 331], "q = (0, 0, 1)": [30, 45, 45, 51, 52, 58, 67, 68, 69, 77, 77, 81, 90, 114, 118, 122, 125, 132, 148, 159, 160, 183, 194, 196, 200, 220, 225, 231, 232, 235, 249, 254, 268, 271, 275, 277, 285, 303, 307, 309, 315, 324], "q = (1/2, 1/2, 0)": [39, 39, 44, 44, 60, 60, 64, 64, 67, 67, 84, 84, 108, 108, 117, 117, 144, 144, 153, 153, 169, 169, 196, 196, 217, 217, 223, 223, 238, 238, 248, 248, 266, 266, 286, 286, 286, 286, 302, 302, 319, 319]}, "dispersion_cm-1": {"(ζ, 0, 0)": {"ζ = 0": [0, 0, 0, 41, 42, 50, 54, 63, 64, 67, 68, 73, 73, 75, 107, 125, 134, 153, 162, 162, 168, 171, 199, 207, 214, 216, 222, 225, 227, 229, 242, 254, 267, 272, 272, 285, 287, 289, 297, 313, 317, 334], "ζ = 1/2*": [27, 43, 45, 50, 51, 54, 55, 60, 62, 67, 82, 91, 104, 112, 113, 120, 139, 148, 149, 158, 167, 174, 188, 190, 210, 215, 226, 228, 231, 240, 246, 263, 263, 272, 273, 275, 284, 296, 309, 309, 318, 325], "ζ = 1": [30, 45, 45, 51, 52, 58, 67, 68, 69, 77, 77, 81, 90, 114, 118, 122, 125, 132, 148, 159, 160, 183, 194, 196, 200, 220, 225, 231, 232, 235, 249, 254, 268, 271, 275, 277, 285, 303, 307, 309, 315, 324]}, "(0, ζ, 0)": {"ζ = 0": [0, 0, 0, 41, 42, 52, 54, 63, 64, 67, 68, 73, 73, 75, 125, 128, 134, 136, 162, 164, 169, 171, 199, 207, 213, 214, 216, 222, 225, 227, 229, 242, 254, 267, 272, 287, 287, 289, 313, 314, 317, 334], "ζ = 1/2*": [38, 40, 40, 49, 53, 61, 64, 66, 66, 70, 76, 77, 83, 86, 121, 129, 132, 152, 153, 158, 166, 167, 182, 185, 212, 217, 220, 226, 234, 236, 242, 254, 263, 266, 278, 281, 283, 288, 307, 314, 314, 330], "ζ = 1": [30, 45, 45, 51, 52, 58, 67, 68, 69, 77, 77, 81, 90, 114, 118, 122, 125, 132, 148, 159, 160, 183, 194, 196, 200, 220, 225, 231, 232, 235, 249, 254, 268, 271, 275, 277, 285, 303, 307, 309, 315, 324]}, "(0, 0, ζ)": {"ζ = 0": [0, 0, 0, 41, 42, 50, 54, 64, 64, 67, 68, 73, 73, 75, 107, 128, 134, 138, 162, 168, 169, 171, 198, 207, 214, 216, 222, 225, 227, 229, 237, 242, 254, 267, 272, 285, 287, 287, 302, 317, 334, 336], "ζ = 1/2*": [28, 34, 44, 47, 53, 55, 56, 64, 67, 68, 72, 75, 78, 92, 116, 133, 134, 142, 142, 163, 174, 176, 183, 190, 203, 220, 226, 226, 233, 235, 240, 251, 260, 269, 275, 285, 287, 290, 303, 313, 328, 332], "ζ = 1": [30, 45, 45, 51, 52, 58, 67, 68, 69, 77, 77, 81, 90, 114, 118, 122, 125, 132, 148, 159, 160, 183, 194, 196, 200, 220, 225, 231, 232, 235, 249, 254, 268, 271, 275, 277, 285, 303, 307, 309, 315, 324]}}, "density_of_states": {"bin_width_cm-1": 20, "percent_of_modes": [0, 4, 12, 10, 5, 5, 4, 6, 7, 4, 5, 9, 5, 9, 6, 6, 3]}, "mean_frequency_cm-1": 172, "mean_frequency_by_element_cm-1": {"Ag": 71, "Bi": 78, "Zr": 144, "S": 227}, "debye_temperature_of_the_mean_frequency_K": 329, "widest_gap_cm-1": 0, "zero_point_energy_meV_per_atom": 31.9, "vibrational_free_energy_meV_per_atom": {"50 K": 31, "100 K": 26, "200 K": 5, "298 K": -27, "600 K": -167, "1000 K": -412}, "vibrational_entropy_J_per_K_mol_atoms": {"50 K": 5.5, "100 K": 13.5, "200 K": 26.5, "298 K": 35.4, "600 K": 52.2, "1000 K": 64.8}, "isochoric_heat_capacity_J_per_K_mol_atoms": {"50 K": 8.2, "100 K": 15.4, "200 K": 21.5, "298 K": 23.2, "600 K": 24.5, "1000 K": 24.8}, "isochoric_specific_heat_at_298_K_J_per_g_K": 0.303, "mean_on_site_force_constant_N_per_m": {"Ag": 39, "Bi": 109, "Zr": 142, "S": 106}, "rms_displacement_along_one_axis_at_298_K_Å": {"Ag": 0.141, "Bi": 0.112, "Zr": 0.102, "S": 0.103}, "rms_displacement_along_one_axis_at_0_K_Å": {"Ag": 0.05, "Bi": 0.037, "Zr": 0.042, "S": 0.053}, "rms_displacement_by_axis_at_298_K_Å": {"Ag": {"a": 0.145, "b": 0.146, "c": 0.131}, "Bi": {"a": 0.119, "b": 0.106, "c": 0.11}, "Zr": {"a": 0.094, "b": 0.113, "c": 0.099}, "S": {"a": 0.099, "b": 0.108, "c": 0.101}}}, "ground_state": {"method": "r²SCAN", "program": "dft", "energy_above_hull_meV_per_atom": 0, "magnetic_order": "none"}, "notes_on_the_results": {"notes": ["The zone's boundary is listed only where a wave doubles the cell. The softest mode there has 65% of its kinetic energy on Bi, 16% on S and 14% on Ag, and moves the atoms mostly along b. Bi moves furthest.", "The spectrum has no gap wider than 6 cm⁻¹."]}, "run_times": {"this_property": ["r²SCAN single point, 19 runs (14 atoms, 4×4×4 k-mesh): 22 to 41 s each on 4 vCPUs (AMD EPYC), summing to 11 min.", "r²SCAN single point, 46 runs (28 atoms, 32 k-points): 13 to 27 s each on 16 vCPUs (AMD EPYC), summing to 17 min.", "r²SCAN DFPT permittivity and Born charges with their ground state (14 atoms, 72 k-points, further k-points of its own for the field's response): 35 s on 16 vCPUs (AMD EPYC).", "phonopy, phonon spectrum and thermal properties from given force constants (14 atoms): 7 s on 4 vCPUs (Intel Xeon).", "phonopy, phonon density of states from given force constants (14 atoms): 3 s on 4 vCPUs (Intel Xeon).", "phonopy, phonon dispersion from given force constants (14 atoms): 2 s on 4 vCPUs (Intel Xeon).", "Together these used 5.5 vCPU-hours."]}}